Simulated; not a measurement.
{"formula": "NaNiIO6", "space_group": "P312", "property": "relaxed structure and formation energy", "method": {"name": "r²SCAN", "program": "dft", "known_error": "On oxides and halides in our tests, it missed measured formation enthalpies by 0.07 eV per atom and volumes by 1% on average. Its competing phases and elements may have used one too. Put on one zero, their energies agreed within 0.13 meV per atom in nine of ten, but about one magnetic run in fifty ended in another state."}, "notes": ["A learned potential took the relaxation's first steps, and DFT finished it. No distortion of lower symmetry was looked for, except any that an order of spins or orbitals brings, so the crystal may be unstable against one.", "The values with spin–orbit coupling rest on a further run, with no atom moved. All the others leave it out.", "The hull is built from a list of measured and predicted phases of these elements, in the same method. Most of those were relaxed by a learned potential and then loosely by DFT, which in a few left the potential's cell as it was.", "In our tests the cohesive energies of 22 transition metals missed by 0.4 eV per atom on average, and a compound carries its elements' errors in proportion.", "Our list of phases has no other structure of this formula, so none was compared.", "The gap in r²SCAN is typically 20 to 30% too narrow, by our tests."], "structure": {"cell": {"a": 4.935, "c": 5.189}, "sites": [["Na", "1a", 0, 0, 0], ["Ni", "1d", "1/3", "2/3", 0.5], ["I", "1f", "2/3", "1/3", 0.5], ["O", "6l", 0.003, 0.3737, 0.7019]], "relaxed_in": "r²SCAN", "before_relaxation": {"source": "a calculated one from the Materials Project", "space_group": "P312", "cell": {"a": 4.997, "c": 5.308}, "sites": [["Na", "1a", 0, 0, 0], ["Ni", "1d", "1/3", "2/3", 0.5], ["I", "1f", "2/3", "1/3", 0.5], ["O", "6l", 0.0028, 0.3759, 0.701]]}}, "values": {"formation_energy_eV_per_atom": -0.84, "energy_above_hull_meV_per_atom": 0, "cohesive_energy_eV_per_atom": 3.51, "band_gap_eV": 1.75, "gap_is_direct": false, "least_direct_gap_eV": 1.84, "density_g_per_cm3": 4.62, "volume_Å3_per_atom": 12.16, "magnetic_order": "none", "formation_energy_with_spin_orbit_eV_per_atom": -0.83, "band_gap_with_spin_orbit_eV": 1.72, "least_direct_gap_with_spin_orbit_eV": 1.81, "dimensions_of_bonding": 3, "is_polar": false, "nearest_neighbours_Å": {"Ni–O": 1.87, "I–O": 1.89, "Na–O": 2.4}, "neighbours": {"Na": "6 O at 2.40 Å [NaO₆ octahedron, angles 83 to 97°]", "Ni": "6 O at 1.87 Å [NiO₆ octahedron, angles 82 to 96°]", "I": "6 O at 1.89 Å [IO₆ octahedron, angles 81 to 96°]", "O": "1 Ni at 1.87 Å, 1 I at 1.89 Å (Ni–O–I 99°) and 1 Na at 2.40 Å"}, "shortest_distances_of_other_pairs_Å": {"Na–Ni": 3.85}, "lowest_mixture_of_other_formulas": [{"formula": "NaIO3", "space_group": "Pnma", "share_of_atoms": 0.556, "formation_energy_eV_per_atom": -0.956, "structure_is_from": "the Materials Project"}, {"formula": "Ni2O3", "space_group": "R-3c", "share_of_atoms": 0.278, "formation_energy_eV_per_atom": -1.069, "structure_is_by_analogy": true}, {"formula": "O2", "space_group": "C2/m", "share_of_atoms": 0.167, "formation_energy_eV_per_atom": -0.028, "structure_is_from": "the Materials Project"}], "energy_above_that_mixture_meV_per_atom": -7}, "notes_on_the_results": {"notes": ["Through its 6 O, Na shares corners with 6 Ni and 6 I. Through its 6 O, Ni shares edges with 3 I, and corners with 6 Na. Through its 6 O, I shares edges with 3 Ni, and corners with 6 Na.", "The formation energy is relative to bcc Na, ferromagnetic fcc Ni, solid I₂ and O₂ molecules.", "The relaxed crystal is itself among the listed phases, one from the Materials Project, and the Materials Project or the COD lists a sample in its space group.", "No moments survive from a start with parallel spins.", "The band gap is indirect, from a point near k = (0.33, 0.33, 0.04) to a point near k = (0.67, −0.33, 0.39). The least direct gap lies at a point near k = (0.67, −0.33, 0.21). Here k is in the reciprocal axes of the conventional cell."]}, "run_times": {"relaxation_and_ground_state": ["r²SCAN single point, 3 runs (9 atoms): from 5 s (4×4×4 k-mesh) to 11 s (448 k-points) on 4 vCPUs (AMD EPYC), summing to 26 s.", "r²SCAN relaxation (9 atoms, 96 k-points, 6 steps): 8 s on 4 vCPUs (AMD EPYC).", "r²SCAN single point with band energies, 2 runs (9 atoms, 96 k-points): 8 s (bands at 18 k-points) and 11 s (bands at 97 k-points) on 4 vCPUs (AMD EPYC).", "r²SCAN+SOC single point with band energies (9 atoms, 4×4×4 k-mesh, bands at 13 k-points): 14 s on 4 vCPUs (AMD EPYC).", "Together these used 4.5 vCPU-minutes."]}}